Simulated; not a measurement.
{"formula": "RuBi4I2", "space_group": "I4/m", "property": "Mössbauer parameters", "of": {"nucleus": "99Ru"}, "method": {"name": "r²SCAN+rVV10", "program": "dft", "known_error": "In our tests its isomer shifts missed 11 measured ones by 0.06 mm/s on average, of a range of 1.9."}, "notes": ["The parameters are for atoms at rest. Velocities are for the γ ray of 89.4 keV. The coupling is eQVzz, for the excited level's tabulated quadrupole moment Q of +231 mb (Stone, IAEA, INDC(NDS)-0833, 2021).", "The isomer shift is against Ru metal, from the density at the nucleus by a straight line that is fitted to the measured shifts of 11 sites. Four of those are complex ions, which we calculated in salts of our own choice. We haven't compared this nucleus's calculated couplings with measured ones.", "Spin–orbit coupling is left out, which can move the gradients at and beside Bi and I. In our tests it moved some heavy elements' by next to nothing, and Bi's in Bi₂Se₃ by over half."], "caution": "The crystal's structure or ground state is in some doubt; see the notes after the results.", "values": {"sites": {"Ru": {"isomer_shift_mm_per_s": -0.56, "quadrupole_coupling_mm_per_s": -0.23, "Vzz_1e21_V_per_m2": -2.97, "asymmetry": 0, "Vzz_axis": "along c (towards a neighbouring Ru)"}}}, "structure": {"cell": {"a": 11.89, "c": 6.785}, "sites": [["Ru", "4e", 0, 0, 0.2098], ["Bi", "8h", 0.0923, 0.177, 0], ["Bi", "8h", 0.3334, 0.4349, 0], ["I", "8h", 0.1066, 0.6446, 0]], "relaxed_in": "r²SCAN+rVV10", "starting_structure": "a calculated one from the Materials Project"}, "ground_state": {"method": "r²SCAN+rVV10", "program": "dft", "energy_above_hull_meV_per_atom": 0, "magnetic_order": "none"}, "notes_on_the_results": {"notes": ["By Löwdin's projections, Ru's d orbitals hold 7.54 electrons, and dxy + dx²−y² − (dxz + dyz)/2 − dz² is +0.05, with z along the axis of Vzz. These counts move charge from anions to cations, so they compare only between sites with like neighbours, and to about 0.03 electron. A positive imbalance makes Vzz more positive, but uneven p orbitals, which aren't counted, often outweigh it.", "The remaining notes are on the crystal's structure and ground state.", "Spin–orbit coupling narrows the gap in r²SCAN+rVV10 little, if at all. In our tests on such compounds of Pb, Bi or Po, that gap was typically 20 to 30% narrower than HSE06's, which may itself be too wide."]}, "run_times": {"this_property": ["r²SCAN+rVV10 single point with electric field gradients (14 atoms, 96 k-points): 14 s on 16 vCPUs (AMD EPYC).", "r²SCAN+rVV10 single point (14 atoms, 96 k-points): 24 s on 16 vCPUs (AMD EPYC).", "Together these used 10 vCPU-minutes."]}}